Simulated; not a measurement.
{"formula": "YAlSe3", "space_group": "Cm", "property": "spin–orbit splittings at the band edges", "method": {"name": "r²SCAN with spin–orbit coupling", "program": "dft", "known_error": "In our tests on 11 semiconductors with no atom heavier than tellurium, r²SCAN's split-off energies were typically 5% under the measured ones (in Carrier and Wei, arXiv:cond-mat/0403409), while its gaps are usually too narrow, and its spin splittings have had only one test against measurement (Sakano et al., arXiv:1205.3005)."}, "notes": ["The bands, and so the gap, were made self-consistent with spin–orbit coupling, with no atom moved.", "Coordinates of k are in the reciprocal axes of the conventional cell.", "The remaining notes are on the crystal's structure and ground state.", "The gap in r²SCAN+rVV10 is typically 20 to 30% too narrow, by our tests."], "caution": "The crystal's structure or ground state is in some doubt; see the notes after the results.", "structure": {"cell": {"a": 21.001, "b": 3.839, "c": 6.574, "beta": 99.6}, "sites": [["Y", "2a", 0, 0, 0], ["Y", "2a", 0.1408, 0, 0.5755], ["Al", "2a", 0.4343, 0, 0.4286], ["Al", "2a", 0.7072, 0, 0.0727], ["Se", "2a", 0.2494, 0, 0.9222], ["Se", "2a", 0.4197, 0, 0.7745], ["Se", "2a", 0.5434, 0, 0.3461], ["Se", "2a", 0.5974, 0, 0.8756], ["Se", "2a", 0.7212, 0, 0.4352], ["Se", "2a", 0.8911, 0, 0.2347]], "relaxed_in": "r²SCAN+rVV10", "starting_structure": "a calculated one from the Alexandria database"}, "values": {"r²SCAN_gap_without_the_coupling_eV": 1.6, "r²SCAN_gap_with_the_coupling_eV": 1.54, "valence_top_at": "Γ", "conduction_bottom_at": "near k = (0.5, 0, −0.21)", "valence_spin_splitting_meV": 0, "valence_spin_splitting_coefficient_α_eV_Å": 0.06, "conduction_spin_splitting_meV": 3}, "ground_state": {"method": "r²SCAN+rVV10", "program": "dft", "energy_above_hull_meV_per_atom": 34, "magnetic_order": "none"}, "notes_on_the_results": {"notes": ["Without the coupling, neither edge is a threefold level that lies clear of the other bands, so no split-off energy is given.", "Spins at the valence edge: the band's two branches lie within 1 meV of each other. Near Γ they part by 2αk, with a linear coefficient α of 0.06 eV Å roughly along [1 0 3], under 0.05 along [0 1 0], and next to nothing at right angles to both. The spins circle round the point at right angles to k, in Rashba's pattern. Their component along any one axis makes up at most 60% of their squared length, with each direction of k weighted by its splitting squared. Rashba's pattern makes up 89% of the spins' squared length, with the same weights.", "Spins at the conduction edge: the band's two branches lie 3.0 meV apart. The edge is a valley away from the k-points at which time reversal makes them meet, so it has no linear coefficient.", "The remaining notes are on the crystal's structure and ground state.", "Another structure of this formula, one from Alexandria in space group Pm, lies 9 meV per atom below the crystal."]}, "run_times": {"this_property": ["r²SCAN single point, 2 runs (10 atoms): 8 s (36 k-points) and 17 s (160 k-points) on 4 vCPUs (AMD EPYC).", "r²SCAN single point with band energies (10 atoms, 36 k-points, bands at 98 k-points): 11 s on 16 vCPUs (AMD EPYC).", "r²SCAN single point with band energies, 2 runs (10 atoms, 36 k-points): 8 s (bands at 10 k-points) and 13 s (bands at 20 k-points) on 4 vCPUs (AMD EPYC).", "r²SCAN+SOC single point with band energies (10 atoms, 36 k-points, with a search for the band edges over many further k-points): 42 s on 16 vCPUs (AMD EPYC).", "Together these used 17 vCPU-minutes."]}}